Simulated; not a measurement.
{"formula": "FeCo2PtN", "space_group": "P4/mmm", "property": "magnetic ground state among collinear orders", "method": {"name": "r²SCAN", "program": "dft", "known_error": "On metals of V to Ni other than oxides and halides in our tests, it told rightly whether a magnet has a net moment or is an antiferromagnet in 82 of 96, made strong magnets' net moments 14% too large on average, and gave moments to 13 of 22 that have no magnetic order. Its competing phases and elements may have used any of our builds. Put on one zero, their energies agreed within 0.13 meV per atom in nine of ten, but about one magnetic run in fifty ended in another state."}, "notes": ["The moments are spins alone, and a site's is that within a sphere whose radius is about 0.4 of its atom's shortest bond.", "The values with spin–orbit coupling rest on a further run, with no atom moved and the spins started along c. All the others leave it out.", "Moments that are too large can reverse the polarisation's sign, as they do in iron.", "In our tests r²SCAN made most magnetic metals' net moments too large, a few by over half. A weak moment can be several times too large, and even a large one may not be real."], "caution": "Some of these results are doubtful; see the notes after them.", "structure": {"cell": {"a": 3.764, "c": 3.899}, "sites": [["Fe", "1a", 0, 0, 0], ["Co", "2e", 0, 0.5, 0.5], ["Pt", "1c", 0.5, 0.5, 0], ["N", "1b", 0, 0, 0.5]], "relaxed_in": "r²SCAN", "starting_structure": "a calculated one from the Alexandria database"}, "values": {"magnetic_order": "ferromagnetic", "kind_of_order_is_decided_in_this_method": true, "net_moment_μB_per_formula_unit": 6.6, "magnetisation_T": 1.39, "site_moments_μB": {"Fe": 2.81, "Co": 1.61, "Pt": 0.38, "N": 0.08}, "spin_polarisation_at_fermi_level_percent": -72, "with_spin_orbit": {"sizes_of_spin_moments_μB": {"Fe": 2.8, "Co": 1.6, "Pt": 0.38}, "net_spin_moment_μB_per_formula_unit": 6.56}, "without_it_on_the_same_k_points": {"sizes_of_spin_moments_μB": {"Fe": 2.8, "Co": 1.61, "Pt": 0.38}, "net_spin_moment_μB_per_formula_unit": 6.59}, "list_of_orders": [{"order": "parallel spins", "energy_meV_per_magnetic_atom": 0}, {"order": "spins opposed in none of the Co–Co pairs at 2.66 Å, half of the Co–Fe pairs at 2.71 Å, none of the bridged Co–Co pairs at 3.76 Å and all of the Fe–Fe pairs at 3.90 Å", "energy_meV_per_magnetic_atom": 85}, {"order": "spins opposed in 1/4 of the Co–Co pairs at 2.66 Å, 1/4 of the Co–Fe pairs at 2.71 Å, half of the bridged Co–Co pairs at 3.76 Å and half of the Fe–Fe pairs at 3.90 Å", "energy_meV_per_magnetic_atom": 100}, {"order": "Co opposed to Fe (spins opposed in none of the Co–Co pairs at 2.66 Å, all of the Co–Fe pairs at 2.71 Å, none of the bridged Co–Co pairs at 3.76 Å and none of the Fe–Fe pairs at 3.90 Å)", "energy_meV_per_magnetic_atom": 166}, {"order": "spins opposed in half of the Co–Co pairs at 2.66 Å, half of the Co–Fe pairs at 2.71 Å, all of the bridged Co–Co pairs at 3.76 Å and all of the Fe–Fe pairs at 3.90 Å", "energy_meV_per_magnetic_atom": 203}]}, "ground_state": {"method": "r²SCAN", "program": "dft", "energy_above_hull_meV_per_atom": 26}, "notes_on_the_results": {"notes": ["By their coarse meshes of k-points, the list's energies can be several meV off.", "The polarisation is averaged over about 0.1 eV, and is negative since it favours the minority spin.", "The pairs that N bridges at over 140° are Co–N–Co at 3.76 Å (180°); and Fe–N–Fe at 3.90 Å (180°).", "This is the lowest state found from 12 collinear starts. The list's distances and energies, per Fe or Co atom, are from rougher runs with fewer k-points, on the structure relaxed from parallel spins. With the two compared states relaxed and with the full k-points, the best other state lies 69 meV per Fe or Co atom higher. The list leaves out further states, from +113 up."]}}